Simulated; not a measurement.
{"formula": "Th3AmO8", "space_group": "R-3m", "property": "band gap", "method": {"name": "HSE06, without phonons or spin–orbit coupling", "program": "our DFT code", "known_error": "In our tests on four magnetic dioxides of actinides, HSE06 missed the measured gap by 0.3 eV on average."}, "notes": ["Whether the gap is direct is judged in the zone of the magnetic cell, which is twice as large as the crystal's primitive cell and folds its bands.", "With americium this gap may depend on the code: in our one test, of its diiodide, VASP's was 0.4 eV narrower than our DFT code's.", "Spin–orbit coupling, which is left out, splits a partly filled f shell, and may change this gap markedly.", "The remaining notes are on the crystal's structure and ground state.", "Nearly all the compounds of Am from which the hull is built are copies of like elements' compounds, so a missing competing phase is likelier than usual.", "A partly filled 5f shell has several states in r²SCAN, and a calculation can end in one that is up to 0.1 eV per atom above the lowest, with another gap and another ranking of the magnetic orders. In our tests against measurement, r²SCAN bound trivalent americium too weakly, by about 0.8 eV for each Am atom, and tetravalent by 0.4. So it can make americium divalent where it really isn't.", "r²SCAN puts the filled 5f levels of americium too high and the empty ones too low, so the real gap may be much wider than r²SCAN's, as it was by 1.5 to 2 eV in our tests of three dioxides.", "r²SCAN can choose the wrong magnetic order, or give one to a crystal that really has none."], "caution": "Some of these results are doubtful; see the notes after them.", "values": {"band_gap_eV": 2.22, "gap_type": "indirect", "least_direct_gap_eV": 2.44, "band_gap_with_spin_orbit_eV": null}, "structure": {"cell": {"a": 3.945, "c": 38.091}, "sites": [["Th", "3a", 0, 0, 0], ["Th", "6c", 0, 0, 0.2479], ["Am", "3b", 0, 0, 0.5], ["O", "6c", 0, 0, 0.0641], ["O", "6c", 0, 0, 0.1857], ["O", "6c", 0, 0, 0.312], ["O", "6c", 0, 0, 0.4402]], "relaxed_in": "r²SCAN", "starting_structure": "a guess, made by putting other elements into another crystal's structure, with its cell estimated from like compounds, by learned potentials and a fit to DFT's volumes"}, "ground_state": {"method": "r²SCAN", "program": "our DFT code", "energy_above_hull_meV_per_atom": 21, "band_gap_eV": 0.41, "band_gap_with_spin_orbit_eV": 0.37, "magnetic_order": "antiferromagnetic"}, "notes_on_the_results": {"notes": ["HSE06's state is the lower of two that were found with the d or f orbitals filled differently, by 47 meV per atom.", "HSE06 with spin–orbit coupling isn't set up here for magnets. The change that the coupling makes in r²SCAN would leave a gap of 2.19 eV, but what it does to this partly filled shell there needn't hold in HSE06.", "The remaining notes are on the crystal's structure and ground state.", "The ground state's moments on americium are the spins alone, without the orbital moments that spin–orbit coupling brings. The real moments on americium, and their order, may be quite different, or they may vanish.", "Against the structure on which the magnetic orders were first compared, the lowest one's relaxation strains the crystal by up to 1.5% and shifts atoms by up to 0.04 Å."]}, "run_times": {"this_property": ["Our DFT code, HSE06 single point with band energies, 2 runs (24 atoms, 36 k-points, bands at 3 k-points, spin-polarised): 5.3 to 6.2 min each on 16 vCPUs (AMD EPYC).", "Our DFT code, PBEsol+U single point, 2 runs (24 atoms, 15 k-points, spin-polarised): 20 to 32 s each on 4 vCPUs (Intel Xeon).", "Our DFT code, PBEsol+U search for the lowest filling of the orbitals (24 atoms, 15 k-points, spin-polarised, light settings): 2.9 min on 4 vCPUs (Intel Xeon).", "Together these used 3.3 vCPU-hours."]}}